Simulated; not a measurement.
{"formula": "TbNi12B6", "space_group": "R-3m", "property": "optical response and colour of a metal", "method": {"name": "r²SCAN", "program": "our DFT code", "known_error": "In our tests on 21 metals, its reflectance near 633 nm missed the measured one by 4 percentage points in the median, but by 19 to 28 in copper, TiN and AuAl₂, and in an earlier test by 38 in VN."}, "notes": ["The spectrum is that of independent particles, without local fields or spin–orbit coupling. The free electrons' damping isn't calculated, but taken as 0.1 eV. The transitions between bands are smeared by 0.1 eV, and their lifetimes, which would smooth peaks and dips, are left out.", "A reflectance is a flat surface's at normal incidence, and the colour is that of its mirror reflection in daylight. They and ε are means over polarisations. The film is free-standing and has that mean ε, and the sunlight is AM1.5G. The sphere is far smaller than the wavelength, and a value for a range is a mean over photon energy.", "The 4f electrons of Tb are held in the core, so every transition from or to them is missing.", "The lowest plasmon is taken as the first energy at which ε₁ rises through zero with an ε₂ under 2, or under 5 if that zero is sharp. The strongest peak of energy loss can lie far higher. Over 8 eV ε₁ often grazes zero, so the plasmon can be many eV wide, and another zero could have counted. Its energy hasn't been tested against measurement.", "The remaining notes are on the crystal's structure and ground state.", "Tb is calculated as trivalent, with its 4f electrons held in the core, so their moment and levels are left out. Its PAW file is pslibrary's, regenerated with an added f projector that was set by agreement with VASP."], "structure": {"cell": {"a": 9.418, "c": 7.313}, "sites": [["Tb", "3a", 0, 0, 0], ["Ni", "18g", 0.3694, 0, 0.5], ["Ni", "18h", 0.0889, 0.9111, 0.365], ["B", "18h", 0.1451, 0.8549, 0.6201]], "relaxed_in": "r²SCAN", "starting_structure": "a calculated one from the Materials Project"}, "values": {"unscreened_plasma_energy_of_free_electrons_eV": 3.36, "least_unscreened_plasma_energy_over_polarisations_eV": 3.24, "polarisation_of_plasmon_and_onset": "none, as they are those of the mean ε", "lowest_plasmon_eV": 13.45, "interband_onset_eV": null, "reflectance_percent": {"450 nm": 47, "550 nm": 54, "633 nm": 58, "650 nm": 59}, "permittivity_at_633_nm": {"ε1": -5.4, "ε2": 17}, "interband_ε2": {"0.5 eV": 89, "0.75 eV": 59, "1 eV": 37, "1.25 eV": 29, "1.5 eV": 24, "2 eV": 16, "3 eV": 9.6, "5 eV": 8.6}, "plasmonic_quality_−ε1/ε2_at_633_nm": 0.32, "colour_CIELAB": {"L*": 79, "a*": 0, "b*": 7, "C*": 7}, "sunlight_absorbed_by_an_opaque_piece_percent": 40, "daylight_through_a_10_nm_film_percent": 29, "width_of_hyperbolic_range_eV": 0.0, "absorption_of_a_small_sphere_in_water_um2_per_um3": {"400 to 700 nm": 21, "700 to 1350 nm": 5.2}, "mean_interband_ε2_from_800_to_2500_nm": 44}, "ground_state": {"method": "r²SCAN", "program": "our DFT code", "energy_above_hull_meV_per_atom": 0, "magnetic_order_without_4f_moments": "none"}, "notes_on_the_results": {"notes": ["The free electrons' plasma energy is 3.36 eV (3.2 across c and 3.6 along c). The mean ε₁ first rises through zero at 3.26 eV, but with an ε₂ of 8.6 that is too damped to count as a plasmon. The lowest zero that is sharp, or has little loss, is the plasmon at 13.45 eV.", "The mean ε₂ of the transitions between bands is already over 1 at 0.3 eV, the lowest energy that is looked at, so no onset is given. A clear window, in which it stays under 1 just above the plasmon, is looked for only where the plasmon lies under 5 eV.", "The absorption of a small sphere of it in water has no strong, clear peak between 0.5 and 5 eV, but rises to 49 μm² per μm³ by 5 eV. The sphere's plasmon needs ε₁ near −3.5 and a small ε₂.", "From 3.04 eV to 3.43 eV, ε₁ is negative for one polarisation and positive for another, and that is the widest of several such stretches. But to count as hyperbolic it has to be larger in size than ε₂ in both, and no such range is 0.05 eV wide. Within that stretch it comes nearest at 3.18 eV, where ε is −1.1 + 9.2i across c and 1.0 + 8.3i along c."]}, "run_times": {"this_property": ["Our DFT code, r²SCAN single point with independent-particle optics (19 atoms, 350 k-points, 254 bands, k·p interpolation between the k-points): 4.5 min on 4 vCPUs (AMD EPYC)."]}}